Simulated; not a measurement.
{"step": "SiCl3F* → SiCl2F* + Cl*", "face": "Ti₅Si₃(0001)", "about": "Part of a network of reactions for the thermal atomic layer deposition of Ti5Si3 on itself. The slab was cut from the crystal at rev-vdW-DF2's lattice (a = 7.444, c = 5.105 Å), and is 7.7 Å thick, with its lowest 53% of atoms held and Si and Ti outermost. In rev-vdW-DF2 it had the lowest surface energy of 13 endings of 3 low-index faces that aren't polar, each in its smallest cell, at chemical potentials midway between those of the film's equilibria with its two neighbouring solids. It's a magnet in rev-vdW-DF2, with up to 0.3 μB on an atom, and the learned potentials that proposed its structures take no spin. In rev-vdW-DF2's tests of this slab with Cl, CO and an adatom, a finer k-mesh than the energies' moved an energy of adsorption by up to 0.005 eV (0.2%), and more held layers by 0.08 eV (3.8%), where the percentages are of those energies' mean size. The moments lie in the slab's held underside, and the calculated crystal has none. They vary by a few μB a cell with the method and the k-mesh, at little cost in energy. r²SCAN+rVV10 would make the clean slab a stronger magnet, and 10 meV an atom lower than without spin, but that state isn't used.", "method": "Plane-wave PAW DFT in our DFT code. rev-vdW-DF2 made the structures and vibrations, from starts that learned potentials proposed, and r²SCAN+rVV10, optB88-vdW and RPBE are single points on those structures. optB88-vdW is close kin to rev-vdW-DF2, so their agreement shows little, and RPBE has no dispersion, so it binds large fragments too weakly. A star marks what is adsorbed. Each fragment is alone in its cell on a clean face, where a film that grows is crowded and rough. Energies are electronic, with no zero-point energy unless they say so. The slab is Ti54Si36, with its lowest 48 atoms held, in a cell of 1.44 nm² by 25 Å, with a dipole correction. Its k-mesh is 2×2 shifted for structures and 3×3 shifted for energies, which are extrapolated from a Gaussian smearing of 0.2 eV. Each energy had a search for lower electronic states. rev-vdW-DF2's also tested for a magnet, and the other methods have spin only where it found one. Wavenumbers are with the slab held still, so by the reduced mass the stretch of a bond to one of its atoms is too low, by up to about half where that atom is much the lighter. Reactants and products are each at their lowest found, and apart, from runs that aren't among those timed here. For a metal complex that any cycle doses, a whole silane, H2, O2, O3 and N2O, that is only among the forms in which it lands from the gas. Free molecules and solids were relaxed in rev-vdW-DF2 too, in cells and meshes of their own, and each method has one cutoff for them and the slab. Atoms count as bonded within 1.22 times the sum of their covalent radii plus 0.1 Å, and hollows of different stacking aren't told apart.", "search": "The learned potential PET-MAD began 18 scans and 40 guesses with the bonds half made, and refined the lowest, which it also tried at 24 other places. Another learned potential climbed from 32 copies of the lowest tops. DFT tried 2 of the lowest paths, and a lower one may exist. Moves between sites and conformers are taken to be faster than the step. One calculator jumped between all these structures, which is the likely cause of any warning on its trajectory's energy.", "known_errors": ["Against 15 barriers of small molecules on Ru, Rh, Ir and NiAl, derived from measurements (three are those of functionals that match molecular beams, one of them RPBE), the mean absolute error was 0.41 eV (46% of the mean size) in rev-vdW-DF2, 0.50 (55%) in r²SCAN+rVV10, 0.35 (39%) in optB88-vdW and 0.16 (18%) in RPBE. On average rev-vdW-DF2 put the 7 from the gas 0.56 eV (77%) too low, the 5 splittings on the surface 0.29 eV (31%) too low and the 3 recombinations 0.28 eV (22%) too high. In rev-vdW-DF2, 29 differences between them of over 0.2 eV (0.87 on average) were 58% off, and 86% had the right sign. So rev-vdW-DF2 missed our pass mark (0.2 eV and 25%, with differences under 50% off and 85% right in sign). RPBE met it. Trends between faces are barely tested. No measured case had a halogen, a precursor or a large ligand, or was on Mo or a silicide.", "A random 162 steps were searched again on PET-MAD alone, about three times as hard and from another seed. In rev-vdW-DF2 its top was over 0.1 eV lower (about 14% of a typical barrier) in 24, and that much higher in 11. Only 10 of the lower ones were converged saddles that lead to the products, and those were at most 0.5 eV lower.", "As a test of the program alone, VASP made r²SCAN+rVV10 single points on the same structures for 1099 steps of smaller fragments without spin. Its barriers differed from our DFT code's by a mean 0.004 eV (0.6% of their mean size), and by at most 0.03."], "outcome": "The top is a saddle that was converged on DFT's forces, with a negative curvature along its mode. DFT relaxations from its two sides gave the structures before and after it. Those could stop at 0.05 eV/Å, so either may be a shelf and no true minimum.", "top_above_the_reactants_eV": {"rev-vdW-DF2": 0.01, "r²SCAN+rVV10": 0.02, "optB88-vdW": 0.0, "RPBE": 0.0, "range": "0.02 eV, of values near zero (0.02 eV without RPBE)"}, "top_above_the_free_molecule_eV": {"rev-vdW-DF2": -2.38, "r²SCAN+rVV10": -2.37, "optB88-vdW": -2.37, "RPBE": -1.02, "range": "1.36 eV, 67% of their mean size (0.01 eV without RPBE)", "signs": "agree"}, "reaction_energy_eV": {"rev-vdW-DF2": -2.01, "r²SCAN+rVV10": -2.12, "optB88-vdW": -1.97, "RPBE": -1.88, "range": "0.24 eV, 12% of their mean size (0.15 eV without RPBE)", "signs": "agree"}, "rates": {"about": "By transition-state theory, at kT/h over the highest in free energy of the top and the two sides, with no tunnelling, diffusion or count of equivalent paths. Where two fragments meet, a constant is per site, and is to be multiplied by both coverages. The adsorbate's atoms vibrate harmonically on a rigid slab, with imaginary modes and those under 50 cm⁻¹ raised to that, which understates the entropy of what is loosely bound.", "°C": [200, 300, 400], "forward": {"rev-vdW-DF2_zero_point_change_to_the_top_eV": 0.0, "rev-vdW-DF2_prefactor_over_the_top_at_300_°C_per_s": "2.1e+12", "log10_rate_constant_per_s": {"rev-vdW-DF2": [12.3, 12.3, 12.3], "r²SCAN+rVV10": [12.2, 12.2, 12.2], "optB88-vdW": [12.4, 12.4, 12.4], "RPBE": [12.4, 12.4, 12.4], "range": [0.2, 0.2, 0.2], "range_without_RPBE": [0.2, 0.2, 0.2]}}, "backward": {"rev-vdW-DF2_zero_point_change_to_the_top_eV": -0.01, "rev-vdW-DF2_prefactor_over_the_top_at_300_°C_per_s": "5.3e+12", "log10_rate_constant_per_s": {"rev-vdW-DF2": [-8.6, -4.9, -2.2], "r²SCAN+rVV10": [-10.0, -6.0, -3.2], "optB88-vdW": [-8.2, -4.5, -1.9], "RPBE": [-7.2, -3.7, -1.3], "range": [2.8, 2.3, 1.9], "range_without_RPBE": [1.8, 1.5, 1.3]}}, "from_the_gas": {"about": "Of an ideal gas that is trapped at every collision, and then either leaves or takes this step, on 15 sites a nm².", "collisions_per_site_and_s_at_10_Pa": [6500.0, 5900.0, 5500.0], "log10_chance_per_collision": {"rev-vdW-DF2": [0.0, 0.0, 0.0], "r²SCAN+rVV10": [0.0, 0.0, 0.0], "optB88-vdW": [0.0, 0.0, 0.0], "RPBE": [0.0, 0.0, 0.0], "range": [0.0, 0.0, 0.0], "range_without_RPBE": [0.0, 0.0, 0.0]}}}, "in_rev-vdW-DF2": {"apart": {"SiCl3F*": "Si to 3 Ti; Cl to 1 Ti (×3)", "Cl*": "Cl to 3 Ti", "SiCl2F*": "Si to 3 Ti; Cl to 1 Ti (×2)"}, "along_the_path": {"before": {"eV_against_the_top_on_the_structures_mesh": -0.01, "parting_Si2–Cl4_Å": 2.39, "bonded": "Si to 3 Ti; Cl to 1 Ti (×3)"}, "top": {"eV_against_the_top_on_the_structures_mesh": 0.0, "parting_Si2–Cl4_Å": 2.67, "bonded": "Si to 3 Ti; Cl to 1 Ti (×3)"}, "after": {"eV_against_the_top_on_the_structures_mesh": -0.04, "parting_Si2–Cl4_Å": 3.08, "bonded": "Si to 3 Ti; Cl to 1 Ti (×3)"}}, "at_the_top": {"bonds_to_the_slab_Å": {"Si2–Ti(s)": [2.71, 2.78, 2.94], "Cl3–Ti(s)": [2.54], "Cl4–Ti(s)": [2.32], "Cl5–Ti(s)": [2.46]}, "own_bonds_Å": {"F1–Si2": 1.61, "Si2–Cl3": 2.2, "Si2–Cl4": 2.67, "Si2–Cl5": 2.27}, "bader_charge_e": -1.29, "bader_charges_e": {"F1": -0.84, "Si2": 1.52, "Cl3": -0.71, "Cl4": -0.57, "Cl5": -0.67}, "work_function_eV": {"clean": 4.54, "with_it": 5.01}, "d_band_centre_of_the_bonded_atoms_when_clean_eV": 0.95, "moment_of_the_cell_μB": {"clean": 2.07, "with_it": 1.3}, "largest_move_of_a_slab_atom_Å": 0.27, "wavenumbers_cm-1": "24i 71 74 80 83 121 149 172 205 248 278 299 328 377 820", "structure_Å": "F1 0.00 0.00 3.60; Si2 -0.32 0.43 2.08; Cl3 -2.21 1.49 2.49; Cl4 -0.95 -2.16 2.24; Cl5 1.26 2.05 2.32; Ti(s) -0.53 -1.47 0.06; Ti(s) -2.14 1.35 -0.04; Ti(s) 1.09 1.35 -0.04"}}, "doubts": ["Some of these results are doubtful; see the notes after them."], "notes_on_the_results": {"doubts": ["SiCl3F* has no spin in r²SCAN+rVV10, which would make the slab a stronger magnet. Its energy includes rev-vdW-DF2's change with spin less the clean slab's, of -0.01 eV.", "SiCl3F* had the program's warning on its electronic state: unconfirmed state.", "Cl* has no spin in r²SCAN+rVV10, which would make the slab a stronger magnet. Its energy includes rev-vdW-DF2's change with spin less the clean slab's, of -0.03 eV.", "Cl* had the program's warning on its electronic state: unconfirmed state.", "SiCl2F* has no spin in r²SCAN+rVV10, which would make the slab a stronger magnet. Its energy includes rev-vdW-DF2's change with spin less the clean slab's, of -0.01 eV.", "SiCl2F* had the program's warning on its electronic state: unconfirmed state.", "The top has no spin in r²SCAN+rVV10, which would make the slab a stronger magnet. Its energy includes rev-vdW-DF2's change with spin less the clean slab's, of -0.01 eV.", "The top had the program's warning on its electronic state: unconfirmed state."]}, "run_times": ["a search for a fragment's poses with the learned potential PET-MAD (95 atoms): 1,201 s on 16 vCPUs (AMD EPYC).", "a search for a step's saddles with the learned potential PET-MAD (95 atoms): 1,007 s on 16 vCPUs (Intel Xeon).", "rev-vdW-DF2 search for a saddle and its ends in our DFT code, with the learned potential PET-MAD choosing the steps (95 atoms): 1,478 s on 16 vCPUs (AMD EPYC).", "rev-vdW-DF2 relaxation of a slab in our DFT code (90 atoms): 360 s on 16 vCPUs (AMD EPYC).", "rev-vdW-DF2 single point on a slab in our DFT code, with a search for lower electronic states, 5 runs (90 to 95 atoms): 38 to 9,352 s each on 16 vCPUs (AMD EPYC, Intel Xeon).", "r²SCAN+rVV10 single point on a slab in our DFT code, with a search for lower electronic states, 2 runs (90 to 95 atoms): 164 to 334 s each on 16 vCPUs (AMD EPYC, Intel Xeon).", "optB88-vdW single point on a slab in our DFT code, with a search for lower electronic states, 2 runs (90 to 95 atoms): 889 to 4,012 s each on 16 vCPUs (AMD EPYC, Intel Xeon).", "RPBE single point on a slab in our DFT code, with a search for lower electronic states, 2 runs (90 to 95 atoms): 913 to 1,175 s each on 16 vCPUs (AMD EPYC).", "searches for saddles and their ends with a learned potential, and not DFT (95 atoms): 35 s on one shared H100.", "rev-vdW-DF2 force constants of an adsorbate by finite differences in our DFT code (95 atoms): 2,013 s on 16 vCPUs (Intel Xeon)."]}